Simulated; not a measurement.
{"formula": "Ca3Ir3Ge8", "space_group": "C2/m", "property": "Bader charges", "method": {"name": "r²SCAN, with Bader's analysis of the density", "program": "our DFT code", "known_error": "In our tests on over 100 crystals, our DFT code's and VASP's mean charges of an element differed by 0.01 e in the median, and by about 0.3 e at most, in perchlorates, where our DFT code's match a calculation with all the electrons."}, "notes": ["Sites are numbered by element in the order of the structure's list, and are given only where an element's atoms differ by 0.05 e or more.", "A Bader charge is not an oxidation state: in a salt it's usually smaller, and in an alloy it also counts how the atoms share the space.", "Our own script averages the atoms' charges, and gives any maximum of the density on a bond between two like atoms of a non-metal or metalloid to those atoms.", "Electrons between the atoms, as in an electride, count as an atom's unless the density has a maximum there.", "The values leave out spin–orbit coupling."], "values": {"mean_charges_e": {"Ca": 1.38, "Ir": -1.16, "Ge": -0.08}, "charges_of_unlike_sites_e": {"Ca1": 1.43, "Ca2": 1.36, "Ir1": -0.98, "Ir2": -1.25, "Ge1": -0.31, "Ge2": 0.11, "Ge3": -0.29, "Ge4": 0.16}, "mean_basin_volumes_Å3": {"Ca": 12.8, "Ir": 23.5, "Ge": 18.5}}, "structure": {"cell": {"a": 15.557, "b": 4.506, "c": 8.786, "beta": 123.47}, "sites": [["Ca", "2a", 0, 0, 0], ["Ca", "4i", 0.2875, 0, 0.292], ["Ir", "2c", 0, 0, 0.5], ["Ir", "4i", 0.3511, 0, 0.0039], ["Ge", "4i", 0.1394, 0, 0.4298], ["Ge", "4i", 0.1576, 0, 0.8749], ["Ge", "4i", 0.3459, 0, 0.7209], ["Ge", "4i", 0.4957, 0, 0.3259]], "relaxed_in": "r²SCAN", "starting_structure": "a calculated one from the Alexandria database"}, "ground_state": {"method": "r²SCAN", "program": "our DFT code", "energy_above_hull_meV_per_atom": 115, "magnetic_order": "none"}, "run_times": {"this_property": ["Our DFT code, r²SCAN single point with Bader charges (14 atoms, 400 k-points): 25 s on 16 vCPUs (AMD EPYC)."]}}